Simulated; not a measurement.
{"formula": "Ti4RuAg", "space_group": "P4/mmm", "property": "plasma frequency and Fermi velocity", "method": {"name": "r²SCAN", "program": "The DFT code and BoltzTraP2 26.3.1", "known_error": "In our tests on 28 metals, its plasma frequencies missed the measured ones by 13% in the median and were mostly too high, most of all in the magnets Fe and FeSn, at 1.7 and 2.6 times the measured."}, "notes": ["BoltzTraP2 interpolated the bands from 207 irreducible k-points. The sums over the Fermi surface are at 300 K, without spin–orbit coupling. The plasma frequency is Drude's, unscreened. All electrons are taken to have one mean free path λ, which isn't calculated. Correlations that make electrons heavier are left out."], "structure": {"cell": {"a": 3.026, "c": 10.619}, "sites": [["Ti", "2g", 0, 0, 0.316], ["Ti", "2h", 0.5, 0.5, 0.1449], ["Ru", "1a", 0, 0, 0], ["Ag", "1d", 0.5, 0.5, 0.5]], "relaxed_in": "r²SCAN", "starting_structure": "a calculated one, made by putting other elements into a structure from the Materials Project or the Crystallography Open Database and relaxing it with the learned potential PET-OMat"}, "values": {"plasma_frequency_eV": 3.42, "rms_fermi_velocity_1e5_m_per_s": 4.0, "resistivity_times_mean_free_path_1e-16_ohm_m2": 17.5, "lowest_plasma_frequency_eV": 2.39, "highest_plasma_frequency_eV": 3.83, "resistivity_times_mean_free_path_along_best_axis_1e-16_ohm_m2": 13.8, "resistivity_times_mean_free_path_along_worst_axis_1e-16_ohm_m2": 37.0}, "ground_state": {"method": "r²SCAN", "program": "dft", "energy_above_hull_meV_per_atom": 15, "magnetic_order": "none"}, "notes_on_the_results": {"notes": ["The plasma frequency is 3.83 eV in the ab plane and 2.39 along c, with a root mean square of 3.42. On their own k-mesh, these sums have 0.45 states per eV and atom at the Fermi level.", "The resistivity times λ is 13.8 × 10⁻¹⁶ Ω m² in the ab plane and 37.0 along c, with a harmonic mean of 17.5."]}, "run_times": {"this_property": ["r²SCAN single point with band energies, 3 runs (6 atoms, 486 k-points): from 10 s (bands at 84 k-points) to 26 s (bands at 320 k-points) on 4 vCPUs (AMD EPYC), summing to 53 s.", "BoltzTraP2, band interpolation and Boltzmann transport, 2 runs (6 atoms, 5 bands): 3 s (84 irreducible k-points) and 3 s (207 irreducible k-points) on 4 vCPUs (AMD EPYC).", "Together these used 3.9 vCPU-minutes."]}}